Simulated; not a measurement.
{"formula": "CsKNpF6", "space_group": "P-31c", "property": "magnetic ground state among collinear orders", "method": {"name": "r²SCAN+U (U = 1 eV on Np)", "program": "dft", "known_error": "Our tests don't give its error for the magnetic order of a compound of Np or Pu, and it can choose the wrong order, or give one to a crystal that really has none."}, "notes": ["The moments are spins alone, and a site's is that within a sphere whose radius is about 0.4 of its atom's shortest bond.", "The values with spin–orbit coupling rest on a further run, with no atom moved and the spins started along c. All the others leave it out. A small change in an actinide's spin doesn't show that the coupling matters little.", "The moments on neptunium are the spins alone, without the orbital moment, which opposes the spin and is usually as large or larger. The real moments on neptunium, and their order, may be quite different, or they may vanish.", "This is the lowest state found from seven collinear starts.", "With spin–orbit coupling a gap in r²SCAN+U is usually too narrow, so it needn't be nearer the real one than the gap without."], "caution": "Some of these results are doubtful; see the notes after them.", "structure": {"cell": {"a": 6.661, "c": 11.553}, "sites": [["Cs", "2b", 0, 0, 0], ["K", "2c", "1/3", "2/3", 0.25], ["Np", "2d", "2/3", "1/3", 0.25], ["F", "12i", 0.0528, 0.4004, 0.6474]], "relaxed_in": "r²SCAN+U (U = 1 eV on Np)", "starting_structure": "a calculated one from the Alexandria database"}, "values": {"magnetic_order": "ferromagnetic", "kind_of_order_is_decided_in_this_method": false, "net_moment_μB_per_formula_unit": 3.0, "magnetisation_T": 0.16, "site_moments_μB": {"Np": 2.58}, "with_spin_orbit": {"sizes_of_spin_moments_μB": {"Np": 2.45}, "net_spin_moment_μB_per_formula_unit": 2.87}, "without_it_on_the_same_k_points": {"sizes_of_spin_moments_μB": {"Np": 2.58}, "net_spin_moment_μB_per_formula_unit": 3.0}}, "ground_state": {"method": "r²SCAN+U", "program": "dft", "energy_above_hull_meV_per_atom": 57}, "notes_on_the_results": {"notes": ["The lowest orders that were compared lie within 1 meV per magnetic atom of each other, so in this method the crystal would order only below about 10 K, if at all, unless other pairs of spins couple more strongly.", "The magnetic order is undecided, since the lowest states are too close to rank with confidence. One of them has opposed spins and no net moment, and the values are for another.", "The electrons with a U may settle in several states, and this is the lowest that a search found in this cell. A run that starts from free atoms' orbitals, with high parallel spins, ends instead in a metal. That lies 108 meV per atom above the lowest state that a search of the orbitals finds, with both on a starting guess that a learned potential had relaxed and DFT hadn't."]}}